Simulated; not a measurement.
{"formula": "MgScSe2", "space_group": "P-3m1", "property": "Bader charges", "method": {"name": "r²SCAN, with Bader's analysis of the density", "program": "our DFT code", "known_error": "In our tests on over 100 crystals, our DFT code's and VASP's mean charges of an element differed by 0.01 e in the median, and by about 0.3 e at most, in perchlorates, where our DFT code's match a calculation with all the electrons."}, "notes": ["Sites are numbered by element in the order of the structure's list, and are given only where an element's atoms differ by 0.05 e or more.", "A Bader charge is not an oxidation state: in a salt it's usually smaller, and in an alloy it also counts how the atoms share the space.", "Our own script averages the atoms' charges, and gives any maximum of the density on a bond between two like atoms of a non-metal or metalloid to those atoms.", "Electrons between the atoms, as in an electride, count as an atom's unless the density has a maximum there."], "values": {"mean_charges_e": {"Mg": 1.69, "Sc": 1.58, "Se": -1.63}, "charges_of_unlike_sites_e": {"Se1": -1.59, "Se2": -1.61, "Se3": -1.69}, "mean_basin_volumes_Å3": {"Mg": 6.0, "Sc": 11.6, "Se": 32.0}}, "structure": {"cell": {"a": 3.854, "c": 19.072}, "sites": [["Mg", "1a", 0, 0, 0], ["Mg", "2d", "1/3", "2/3", 0.166], ["Sc", "1b", 0, 0, 0.5], ["Sc", "2d", "1/3", "2/3", 0.6619], ["Se", "2c", 0, 0, 0.2488], ["Se", "2d", "1/3", "2/3", 0.4177], ["Se", "2d", "1/3", "2/3", 0.9169]], "relaxed_in": "r²SCAN", "starting_structure": "a calculated one from the Alexandria database"}, "ground_state": {"method": "r²SCAN", "program": "our DFT code", "energy_above_hull_meV_per_atom": 38, "magnetic_order": "none"}, "run_times": {"this_property": ["Our DFT code, r²SCAN single point with Bader charges (12 atoms, 441 k-points): 38 s on 4 vCPUs (AMD EPYC)."]}}